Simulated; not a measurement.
{"formula": "Tl2TeO3", "space_group": "P2_1/c", "property": "point defect", "of": {"defect": "N on O's site", "site": ["O", "4e", 0.1142, 0.7006, 0.3424]}, "method": {"name": "r²SCAN+rVV10 supercell at one k-point, searched from several starting structures in PBEsol, corrected for its size, and set against HSE06's band edges", "program": "VASP 6.6.1, with our DFT code for the band edges and the permittivity, and pydefect 0.10.1 for the correction", "known_error": "Twenty-four acceptors' levels were 0.26 eV from measured ones on average, and mostly too deep; formation energies were 0.5 eV off for Schottky and Frenkel pairs, nearly all in halides, and a like calculation of neutral oxygen vacancies was 0.8 eV off."}, "notes": ["Charges from +3 to −1 were calculated, in a supercell of 48 atoms whose images lie 9.6 Å apart. There, at one mean-value k-point, away from Γ, VASP relaxed 17 defect structures with PBEsol, and then, with r²SCAN+rVV10, the best at each charge that the defect held. A relaxation stops, often at its first step in the second functional, once it is predicted to gain under 4 meV more in the first or 8 meV in the second, and that gain is counted. One that runs out of steps may have up to 50 meV left. The size correction (after Kumagai and Oba) uses a static permittivity of 17 to 20 by axis. Of three sites it is on the one that is lowest at a charge of −1, by 0.01 and 0.04 eV in PBEsol. Its other charges were started only there, and on another site its levels may differ.", "Only the nearest neighbours are listed, so longer bonds may be left out.", "The remaining notes are on the crystal's structure and ground state.", "The gap in r²SCAN+rVV10 is typically 20 to 30% too narrow, by our tests."], "caution": "Some of these results are doubtful; see the notes after them.", "structure": {"cell": {"a": 8.877, "b": 4.824, "c": 11.693, "beta": 109.48}, "sites": [["Tl", "4e", 0.0044, 0.2348, 0.3854], ["Tl", "4e", 0.3079, 0.2305, 0.1884], ["Te", "4e", 0.3339, 0.7494, 0.4291], ["O", "4e", 0.1142, 0.7006, 0.3424], ["O", "4e", 0.3312, 0.1384, 0.4265], ["O", "4e", 0.4078, 0.6956, 0.2976]], "relaxed_in": "r²SCAN+rVV10", "starting_structure": "a calculated one from the Materials Cloud three-dimensional crystals database, as copied in the data set Massive Atomic Diversity"}, "values": {"stable_charges": null, "transition_levels": null, "formation_energy_with_fermi_level_at_valence_band_top_eV": null, "formation_energy_with_fermi_level_in_mid_gap_eV": null}, "ground_state": {"method": "r²SCAN+rVV10", "program": "our DFT code", "energy_above_hull_meV_per_atom": 0, "magnetic_order": "none"}, "notes_on_the_results": {"notes": ["The band edges are HSE06's, by our DFT code, 3.1 eV apart. Aligned by the mean electrostatic potential, HSE06's valence-band top lies 0.28 eV below r²SCAN+rVV10's, and its conduction-band bottom 0.22 eV above r²SCAN+rVV10's, whose gap is 2.60 eV with the supercell's settings. These values leave out spin–orbit coupling, which narrows the ground state's gap by 0.10 eV. Unless it is said below, a deep level stays put while those edges move, so its depth changes by that edge's shift.", "The defect's levels aren't settled, since at a charge of +3 the whole cell rearranged. Started from the same rearrangement, the perfect supercell gains nothing that matters in PBEsol, so the rearrangement is the defect's own, and reaches too far for this cell.", "The study goes on without counting those runs of the defect, so none of the numbers below is settled. As the Fermi level rises through the gap, the defect's charge goes from +3 to +1, then 0, then −1. (+3/+1) lies 0.31 eV above the valence-band top and 2.78 eV below the conduction-band bottom. It takes more than one electron at once (negative U), and there the charge +2 lies 0.32 eV higher. (+1/0) isn't settled: it comes out 0.80 eV above the valence-band top and 2.29 eV below the conduction-band bottom, but would move towards the trapped hole's level by as much as that one is too deep. The crossing (+1/−1) doesn't depend on that, and lies 0.97 eV above the valence-band top. (0/−1) lies 1.14 eV above the valence-band top and 1.96 eV below the conduction-band bottom: its hole traps itself on and around one N (one with 1 Te and 3 Tl neighbours). That comes from the closed shell's own orbital, counted from the band edge, which avoids the self-interaction that spreads such a carrier. This level moves with that edge, so HSE06's shift is no part of its depth. A missing state could only deepen the acceptor level.", "At a charge of −1, it has 1 Te at 1.92 Å, where O had 1 Te at 1.89 Å. At a charge of +1, it has 1 Te at 2.01 Å and 1 Tl at 2.10 Å, where O had 1 Te at 1.89 Å, and lies 0.4 Å off the site, and one Tl atom has moved 0.8 Å off its site. At a charge of +3, it has 1 Te at 2.00 Å and 2 Tl at 2.12 to 2.24 Å, where O had 1 Te at 1.89 Å, and lies 0.7 Å off the site, and one Tl atom has moved 1.3 Å off its site. At a charge of 0 the defect has the trapped hole. 36% of its orbital is on one N, with 25% on one Tl nearby. The N's bond to Te, of 1.92 Å, lengthens by 0.05 Å, and its 3 bonds to Tl, of 2.43 to 2.67 Å, change by between −0.12 and +0.12 Å.", "Formation energy, not settled: 3.22 eV with the Fermi level in mid-gap (2.20 eV at the valence-band top and 1.67 eV at the conduction-band bottom), under the conditions of growth that favour the defect most, with chemical potentials, counted from the elements at 0 K, of −1.03 eV for N and −1.70 eV for O, in equilibrium with N₂ gas at 1000 K and 1 bar and solid Tl₂Te from the Materials Project.", "At a charge of 0 the defect can capture an electron from the conduction-band bottom, which frees 1.96 eV. Its luminescence isn't settled, since its levels aren't, so these numbers are only for information. The atoms then move, by 4.2 amu^½ Å in mass-weighted distance, and give 0.47 eV to phonons, so the emission peaks at 1.49 eV. Of that relaxation, 0.22 eV is the correction for the cell's size, mostly for the ions' polarisation beyond it. The motion and its forces are only those within the cell. By the forces that set off that motion, the phonons' mean energy is 43 meV, and so the Huang–Rhys factor is 11. That makes the band 0.33 eV wide at half its height in the cold, and 0.40 eV at 300 K. The two states' parabolas cross 1.2 eV up, which is the classical barrier to capture without light. Any error in HSE06's gap passes into these energies.", "At a charge of +3 at least one starting structure didn't settle, or rearranged the whole cell, and is left out.", "These further numbers aren't settled. Another state at a charge of +3 isn't counted, since the whole cell rearranged. If it is counted, then by r²SCAN+rVV10's own states, at +3, +2, +1, 0 and −1, without the trapped one, (+3/+1) lies 0.62 eV above the valence-band top."]}, "run_times": {"this_property": ["Our DFT code, r²SCAN single point (24 atoms, 18 k-points): 15 s on 4 vCPUs (AMD EPYC).", "Our DFT code, r²SCAN single point (24 atoms, 96 k-points): 14 s on 16 vCPUs (AMD EPYC).", "Our DFT code, r²SCAN single point with band energies, 4 runs (24 atoms, 18 k-points): from 8 s (bands at 15 k-points) to 21 s (bands at 74 k-points) on 16 vCPUs (AMD EPYC), summing to 54 s.", "Our DFT code, HSE06 single point with band energies (24 atoms, 18 k-points, bands at 2 k-points): 3.0 min on 16 vCPUs (AMD EPYC).", "Our DFT code, r²SCAN single point with band energies (24 atoms, 50 k-points, bands at 4 k-points): 27 s on 4 vCPUs (Intel Xeon Platinum 8175M).", "Our DFT code, r²SCAN DFPT Γ-point phonons, permittivity and Born charges with their ground state (24 atoms, 36 k-points, further k-points of its own for the field's response): 2.1 min on 16 vCPUs (Intel Xeon 6975P-C).", "pydefect, finite-size charge corrections, 26 runs: 2 to 5 s each on 4 vCPUs (AMD EPYC), summing to 76 s.", "Its runs, timed or not, include those on the perfect crystal, and any on an element, but not those behind its hull of competing phases."]}}